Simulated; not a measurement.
{"formula": "YSc2AlC", "space_group": "P4/mmm", "property": "surface energy and work function", "of": {"face": "(0 0 1)", "terminations": ["YAl, with Sc2C at 2.42 Å beneath it as cut", "Sc2C, with YAl at 2.42 Å beneath it as cut"]}, "method": {"name": "r²SCAN on a slab", "program": "dft", "known_error": "In our r²SCAN tests, work functions were 0.2 eV too low on average and up to 0.7 (37 faces of 16 crystals), and five elements' mean surface energies within 21% of measurement; compounds' are untested."}, "notes": ["The surface stress is rough: in our test on one face of a metal, it went from 0.8 to 1.9 N/m with the mesh and the thickness.", "The cut breaks 19.4 Sc–Al (3.32 Å), 19.4 Y–Sc (3.32 Å) and 4.8 Y–C (2.42 Å) bonds per nm², for the two new faces together.", "The slab's two sides differ, so its energy and stress are their means, and any pair of numbers is in the order of the terminations.", "The slab is bare and stoichiometric. A learned potential (PET-OMat) chose its cut and starting positions, from which r²SCAN relaxed it, with its middle held. A reconstruction may have been missed, and no other thickness was tried."], "caution": "The crystal's structure or ground state is in some doubt; see the notes after the results.", "structure": {"cell": {"a": 4.542, "c": 4.837}, "sites": [["Y", "1a", 0, 0, 0], ["Sc", "2e", 0, 0.5, 0.5], ["Al", "1c", 0.5, 0.5, 0], ["C", "1b", 0, 0, 0.5]], "relaxed_in": "r²SCAN", "starting_structure": "a calculated one from the Alexandria database", "slab": {"atoms": 15, "thickness_A": 14.5, "surface_cell": {"a": 4.54, "b": 4.54, "gamma": 90.0}}}, "values": {"mean_surface_energy_J_per_m2": 1.33, "work_function_eV": [3.17, 3.53], "mean_tensile_surface_stress_averaged_over_directions_N_per_m": 0.9, "outer_atoms_move_out_from_slab_middle_A": [{"Y": -0.04, "Al": -0.43}, {"Sc": -0.05, "C": -0.02}]}, "ground_state": {"method": "r²SCAN", "program": "dft", "energy_above_hull_meV_per_atom": 25, "magnetic_order": "none"}, "notes_on_the_results": {"notes": ["The remaining notes are on the crystal's structure and ground state.", "The ground state's bands, in r²SCAN, touch or overlap only slightly, and that functional can close a real gap."]}, "run_times": {"this_property": ["The learned potential PET-OMat, first guess at the structure, which DFT may not use (5 atoms): 12 s on 4 vCPUs (AMD EPYC).", "The learned potential PET-OMat, screening and relaxations of candidate slabs, 3 runs (at most 112 atoms): from 41 s (1 face) to 3.5 min (12 faces) on 16 vCPUs, summing to 5.1 min.", "r²SCAN relaxation in a fixed cell, 4 runs (cell with vacuum): from 26 s (15 atoms, 64 k-points, 4 steps) to 1.7 min (50 atoms, 24 k-points, 8 steps) on 16 vCPUs (Intel Xeon), summing to 3.8 min.", "r²SCAN single point, 4 runs: from 18 s (5 atoms, 2,016 k-points) to 61 s (15 atoms, 144 k-points, cell with vacuum) on 4 vCPUs (Intel Xeon), summing to 2.6 min.", "r²SCAN single point, 4 runs: from 25 s (15 atoms, 144 k-points, cell with vacuum) to 75 s (50 atoms, 54 k-points, cell with vacuum) on 16 vCPUs (Intel Xeon), summing to 3.5 min.", "Together these used 3.5 vCPU-hours.", "These runs were for 4 cuts of its faces together."]}}